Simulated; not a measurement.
{"material": "Im-3m W(110) on Fddd TiSi₂(010)", "family": "joints between two conductors", "design": {"substrate": "TiSi2", "film": "W", "fit": 1}, "method": "One abrupt interface between two stoichiometric slabs in vacuum, at 0 K, with the film strained to the substrate. Indices are on the axes of each space group's standard setting. Each crystal was relaxed beforehand in r²SCAN+rVV10 in VASP. The learned potential PET-MAD ranked its faces and endings, and with D3 chose the arrangement, and but for magnetic metals and some other magnets set the film's thinning and inner displacements and each slab's far face, which DFT holds as they are. r²SCAN+rVV10 in our DFT code (PAW, 480 eV, dipole correction) relaxed up to 6 Å on each side of the interface, and the same atoms of each slab alone, for up to three pairs of endings. The values are those of the pair with the highest work of separation less the cost of its two cuts, which is the potential's less what the bare slabs gain in DFT.", "check_against_measurements": {"summary": "The works were compared with published values for 30 pairs. The 6 pairs of solid elements, whose values rest on estimated surface energies, were 0.27 J/m² off (root mean square), but the 24 of a metal on a carbide, nitride or boride, mostly measured as liquid drops and then raised by 28% (the median by which the solid metals' calculated surface energies exceed their liquids' measured surface tensions), were 1.3 J/m² too high on average, and their differences hardly beat predicting none (1.15 against 1.26 J/m²). The work functions of 41 faces, nearly all of elements, were 0.31 eV off, and 0.11 eV too low on average. Works between other compounds, and the distance, are unchecked. About a fifth of the library was added after this comparison: most of its magnets, ordered alloys and semimetals, every crystal of over 24 atoms, and those with Pr, Nd or a noble gas.", "properties": {"work of separation": {"bar": "missed, with an error in a change of 1.18 J/m², against a bar of 0.45 and 1.44 for predicting no change", "least_change_taken_as_resolved": "1.45 J/m²"}, "contact potential": {"bar": "missed, with an error in a change of 0.41 eV, against a bar of 0.30 and 0.82 for predicting no change", "least_change_taken_as_resolved": "0.45 eV"}}}, "warnings": ["Nothing tests how far the two crystals would react in time, or whether this interface could be grown. Other faces, endings or oxygen contents can give very different values."], "caution": "Some of these results are doubtful; see the notes after them.", "substrate": {"formula": "TiSi2", "space_group": "Fddd", "lattice_lengths_A": [4.777, 8.226, 8.508], "face": "(010)", "cells_in_the_ending": 1, "outer_planes_before_relaxing": "Si, Ti at 0.7 Å, Si at 1.4 Å, Si at 2.1 Å", "on_the_relaxed_bare_face": "each element's outermost atom lies at a depth of 0.0 Å for Si and 0.6 Å for Ti", "bare_work_function_eV": 4.37}, "film": {"formula": "W", "space_group": "Im-3m", "lattice_lengths_A": [3.159, 3.159, 3.159], "face": "(110)", "cells_in_the_ending": 1, "outer_planes_before_relaxing": "W, W at 2.2 Å", "note": "The lattice lengths are the unstrained crystal's, and the bare levels the strained film's.", "bare_work_function_eV": 4.83}, "fit": "11 cells of W(110) on 4 of TiSi₂(010), with [1-15] along [30-1], in 81.3 Å² and 138 atoms; the film is strained by +4.5% and +0.2% in the plane and −1.6% along its normal", "values": {"work_of_separation_J_per_m2": 4.37, "shortest_distance_across_A": 2.42, "contact_potential_eV": 0.46}, "standard_errors": {}, "definitions": {"work_of_separation_J_per_m2": "The energy to part the interface into two relaxed slabs, with the film still strained.", "shortest_distance_across_A": "The shortest distance between an atom of the substrate and one of the film.", "contact_potential_eV": "The film's work function less the substrate's, on the bare faces that join."}, "search": ["the learned potential PET-MAD, with D3's dispersion, relaxed 32 placings, and has a work of separation of 4.75 J/m² for this one", "TiSi₂ ends, before relaxing and in one cell of its face, in Si, Ti at 0.7 Å, Si at 1.4 Å, Si at 2.1 Å"], "other_endings": [], "bonding": "shortest distance across 2.42 Å (W–Si, the film's atom first); contacts within 1.17 times their covalent radii and 0.7 Å of both atoms' shortest: W–Si 30.8 per nm² at 2.42–3.19 Å, W–Ti 11.1 per nm² at 2.60–3.23 Å", "structure": {"cell_A": [[7.166, 4.254, 0.0], [-4.777, 8.508, 0.0], [0.0, 0.0, 38.4]], "symbols": "Si Ti Si Si Ti Si Si Ti Si Si Ti Si Si Ti Si Si Ti Si Si Ti Si Si Ti Si Si Ti Si Si Ti Si Si Ti Si Si Ti Si Si Ti Si Si Ti Si Si Ti Si Si Ti Si Si Ti Si Si Ti Si Si Ti Si Si Ti Si Si Ti Si Si Ti Si Si Ti Si Si Ti Si W W W W W W W W W W W W W W W W W W W W W W W W W W W W W W W W W W W W W W W W W W W W W W W W W W W W W W W W W W W W W W W W W W", "substrate_atoms": 72, "positions_from_the_learned_potential_A": [[1.18, 6.37, 7.25], [-2.38, 4.25, 7.79], [-1.19, 6.38, 8.53], [0.0, 4.25, 8.93], [1.19, 6.38, 9.86], [-2.39, 4.26, 10.54], [-1.2, 6.38, 11.1], [0.0, 4.26, 11.84], [1.19, 6.38, 12.56], [-2.39, 4.25, 13.18], [-1.2, 6.37, 13.92], [-0.01, 4.25, 14.65], [1.18, 6.33, 15.19], [4.72, 8.54, 15.99], [3.7, 6.28, 16.39], [-1.21, 5.01, 18.23], [1.21, 6.28, 17.9], [3.56, 7.51, 18.44], [3.57, 10.62, 7.25], [0.01, 8.51, 7.79], [1.19, 10.64, 8.53], [2.39, 8.51, 8.93], [3.58, 10.64, 9.86], [-0.0, 8.51, 10.54], [1.19, 10.63, 11.1], [2.39, 8.51, 11.84], [-3.58, 6.38, 12.56], [0.0, 8.51, 13.18], [1.19, 10.65, 13.88], [2.38, 8.49, 14.57], [3.53, 10.63, 15.16], [0.01, 8.51, 15.8], [-1.48, 6.68, 16.58], [2.1, 8.65, 17.04], [3.48, 10.47, 17.95], [-0.12, 8.38, 18.31], [-1.2, 10.62, 7.25], [-4.77, 8.51, 7.79], [1.19, 2.13, 8.53], [-2.39, 8.51, 8.93], [3.58, 2.13, 9.86], [-0.0, 0.0, 10.54], [1.19, 2.13, 11.1], [-2.39, 8.51, 11.84], [-1.19, 10.64, 12.56], [0.0, 0.0, 13.18], [1.2, 2.14, 13.9], [-2.4, 8.51, 14.63], [3.6, 2.14, 15.19], [-4.77, 8.5, 15.89], [1.06, 10.75, 16.63], [-2.65, 8.56, 18.16], [3.61, 2.19, 17.93], [6.79, 4.26, 18.39], [5.96, 6.37, 7.25], [2.39, 4.25, 7.79], [3.58, 6.38, 8.53], [4.78, 4.25, 8.93], [5.97, 6.38, 9.86], [2.39, 4.26, 10.54], [3.58, 6.38, 11.1], [4.78, 4.26, 11.84], [5.97, 6.38, 12.56], [2.39, 4.25, 13.18], [3.59, 6.37, 13.87], [4.79, 4.26, 14.66], [-1.17, 2.15, 15.21], [2.42, 4.23, 15.94], [1.34, 1.93, 16.58], [3.98, 4.76, 18.26], [-1.11, 2.43, 17.89], [1.38, 3.63, 18.19], [0.55, 7.88, 31.15], [1.63, 9.04, 29.04], [0.54, 7.87, 26.84], [1.63, 9.03, 24.64], [0.56, 7.87, 22.39], [1.7, 8.98, 20.12], [-2.28, 8.26, 31.15], [-1.19, 9.42, 29.04], [-2.28, 8.26, 26.84], [-1.19, 9.42, 24.64], [-2.29, 8.26, 22.47], [-1.28, 9.39, 20.3], [1.2, 5.17, 31.15], [2.28, 6.33, 29.04], [1.2, 5.17, 26.84], [2.28, 6.33, 24.64], [1.19, 5.18, 22.46], [2.38, 6.29, 20.32], [-1.62, 5.56, 31.15], [-0.54, 6.72, 29.04], [-1.63, 5.55, 26.84], [-0.53, 6.72, 24.64], [-1.63, 5.58, 22.47], [-0.54, 6.73, 20.23], [2.72, 10.2, 31.15], [-3.36, 7.1, 29.04], [2.72, 10.19, 26.84], [-3.38, 7.1, 24.64], [2.7, 10.18, 22.44], [-3.41, 7.21, 20.31], [1.85, 2.46, 31.15], [2.94, 3.62, 29.04], [1.85, 2.46, 26.84], [2.94, 3.62, 24.64], [1.84, 2.47, 22.47], [2.94, 3.61, 20.31], [-0.97, 2.85, 31.15], [0.11, 4.01, 29.04], [-0.98, 2.85, 26.84], [0.11, 4.01, 24.65], [-0.97, 2.85, 22.47], [0.1, 4.03, 20.27], [3.37, 7.49, 31.15], [4.46, 8.65, 29.04], [3.37, 7.49, 26.84], [4.45, 8.65, 24.65], [3.39, 7.49, 22.46], [4.52, 8.71, 20.32], [6.84, 4.4, 31.15], [0.76, 1.3, 29.04], [6.84, 4.39, 26.84], [0.76, 1.3, 24.65], [6.83, 4.4, 22.43], [0.76, 1.36, 20.27], [4.02, 4.78, 31.15], [5.11, 5.94, 29.04], [4.02, 4.78, 26.84], [5.11, 5.94, 24.65], [4.04, 4.77, 22.48], [5.13, 5.89, 20.27], [-0.1, 10.58, 31.15], [0.98, 11.74, 29.04], [-0.11, 10.58, 26.84], [0.98, 11.74, 24.65], [-0.1, 10.56, 22.45], [0.92, 11.63, 20.27]], "relaxed_positions_A": [[1.18, 6.37, 7.25], [-2.38, 4.25, 7.79], [-1.19, 6.38, 8.53], [0.0, 4.25, 8.93], [1.19, 6.38, 9.86], [-2.39, 4.26, 10.54], [-1.2, 6.38, 11.1], [0.0, 4.26, 11.84], [1.19, 6.38, 12.56], [-2.39, 4.25, 13.18], [-1.2, 6.37, 13.94], [-0.0, 4.25, 14.7], [1.17, 6.33, 15.23], [4.73, 8.55, 16.05], [3.67, 6.31, 16.48], [-1.25, 5.05, 18.33], [1.21, 6.22, 17.94], [3.54, 7.55, 18.51], [3.57, 10.62, 7.25], [0.01, 8.51, 7.79], [1.19, 10.64, 8.53], [2.39, 8.51, 8.93], [3.58, 10.64, 9.86], [-0.0, 8.51, 10.54], [1.19, 10.63, 11.1], [2.39, 8.51, 11.84], [-3.58, 6.38, 12.56], [0.0, 8.51, 13.18], [1.19, 10.64, 13.88], [2.36, 8.49, 14.57], [3.53, 10.63, 15.19], [-0.02, 8.51, 15.85], [-1.52, 6.68, 16.61], [2.09, 8.62, 17.06], [3.36, 10.52, 17.99], [-0.1, 8.34, 18.37], [-1.2, 10.62, 7.25], [-4.77, 8.51, 7.79], [1.19, 2.13, 8.53], [-2.39, 8.51, 8.93], [3.58, 2.13, 9.86], [-0.0, 0.0, 10.54], [1.19, 2.13, 11.1], [-2.39, 8.51, 11.84], [-1.19, 10.64, 12.56], [0.0, 0.0, 13.18], [1.19, 2.14, 13.92], [-2.4, 8.51, 14.61], [3.59, 2.14, 15.21], [-4.76, 8.51, 15.93], [1.04, 10.76, 16.58], [-2.66, 8.58, 18.11], [3.66, 2.15, 17.99], [6.8, 4.31, 18.45], [5.96, 6.37, 7.25], [2.39, 4.25, 7.79], [3.58, 6.38, 8.53], [4.78, 4.25, 8.93], [5.97, 6.38, 9.86], [2.39, 4.26, 10.54], [3.58, 6.38, 11.1], [4.78, 4.26, 11.84], [5.97, 6.38, 12.56], [2.39, 4.25, 13.18], [3.58, 6.37, 13.9], [4.81, 4.26, 14.66], [-1.17, 2.15, 15.25], [2.42, 4.24, 15.98], [1.37, 1.95, 16.6], [4.07, 4.73, 18.3], [-1.06, 2.48, 17.94], [1.42, 3.61, 18.25], [0.59, 7.88, 31.21], [1.67, 9.04, 29.11], [0.58, 7.88, 26.91], [1.67, 9.04, 24.7], [0.6, 7.88, 22.48], [1.71, 9.02, 20.2], [-2.24, 8.27, 31.21], [-1.15, 9.43, 29.11], [-2.24, 8.27, 26.91], [-1.15, 9.43, 24.71], [-2.25, 8.27, 22.54], [-1.22, 9.39, 20.37], [1.24, 5.18, 31.21], [2.32, 6.34, 29.11], [1.23, 5.18, 26.91], [2.32, 6.34, 24.71], [1.23, 5.18, 22.53], [2.39, 6.31, 20.4], [-1.58, 5.56, 31.21], [-0.5, 6.72, 29.11], [-1.59, 5.56, 26.91], [-0.5, 6.73, 24.71], [-1.58, 5.58, 22.54], [-0.51, 6.71, 20.32], [2.76, 10.2, 31.21], [-3.32, 7.11, 29.11], [2.75, 10.2, 26.91], [-3.34, 7.11, 24.71], [2.74, 10.19, 22.49], [-3.33, 7.21, 20.36], [1.89, 2.47, 31.21], [2.97, 3.63, 29.11], [1.89, 2.47, 26.91], [2.97, 3.62, 24.71], [1.88, 2.48, 22.53], [2.99, 3.63, 20.36], [-0.93, 2.86, 31.21], [0.15, 4.02, 29.11], [-0.94, 2.86, 26.91], [0.15, 4.02, 24.72], [-0.93, 2.86, 22.53], [0.12, 4.05, 20.32], [3.41, 7.5, 31.21], [4.49, 8.66, 29.11], [3.41, 7.5, 26.91], [4.49, 8.66, 24.72], [3.41, 7.5, 22.53], [4.52, 8.72, 20.4], [6.88, 4.4, 31.21], [0.8, 1.31, 29.11], [6.88, 4.4, 26.91], [0.79, 1.31, 24.71], [6.88, 4.4, 22.49], [0.82, 1.38, 20.32], [4.06, 4.79, 31.21], [5.15, 5.95, 29.11], [4.06, 4.79, 26.91], [5.14, 5.95, 24.71], [4.07, 4.77, 22.54], [5.15, 5.9, 20.34], [-0.06, 10.59, 31.21], [1.02, 11.75, 29.11], [-0.07, 10.59, 26.91], [1.02, 11.74, 24.71], [-0.07, 10.57, 22.52], [0.97, 11.66, 20.34]], "largest_force_eV_per_A": 0.071}, "notes_on_the_results": {"warnings": ["The joined cell has rearranged, moving an atom of Si in TiSi₂ by 1.8 Å, and another search could end elsewhere."]}, "run_times": ["structure search with the learned potential PET-MAD and D3 (138 atoms): 205 s on 16 vCPUs (AMD EPYC).", "r²SCAN+rVV10 relaxation of a slab in our DFT code, 3 runs (66 to 138 atoms): 54 to 271 s each on 16 vCPUs (AMD EPYC, Intel Xeon).", "r²SCAN+rVV10 single point of a slab in our DFT code, 3 runs (66 to 138 atoms): 47 to 289 s each on 16 vCPUs (AMD EPYC)."]}